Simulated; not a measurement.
{"formula": "Bi2Se2ICl", "space_group": "P3m1", "property": "effective masses", "method": {"name": "r²SCAN+rVV10 without spin–orbit coupling or phonons, as the bare bands' conductivity masses, averaged over each edge's carriers at 300 K", "program": "The DFT code and BoltzTraP2 26.3.1"}, "notes": ["A carrier's mass is the harmonic mean over directions.", "The distance to the next band is the least at one k-point, among the states within 0.1 eV of the edge.", "Spin–orbit coupling on its heavy atoms can change the masses markedly.", "Coordinates of k are in the reciprocal axes of the conventional cell.", "The remaining notes are on the crystal's structure and ground state.", "The ground state's two gaps alone don't show whether spin–orbit coupling has inverted the bands.", "Without spin–orbit coupling, the gap in r²SCAN+rVV10 of a compound of Pb, Bi or Po can be far wider than the real one, as it is in PbTe and Bi₂Te₃.", "With spin–orbit coupling a gap in r²SCAN+rVV10 is usually too narrow, unless the bands are inverted, so it needn't be nearer the real one than the gap without."], "caution": "Some of these results are doubtful; see the notes after them.", "values": {"electron_mass_mₑ": 0.41, "electron_masses_by_direction_mₑ": {"in the ab plane": 0.27, "along c": 20}, "electron_density_of_states_mass_mₑ": 0.7, "effective_density_of_conduction_states_at_300_K_per_cm3": 1.5e+19, "conduction_bottom_at": "Γ", "distance_to_the_next_conduction_band_eV": 0.77, "hole_mass_mₑ": 1.6, "hole_masses_by_direction_mₑ": {"in the ab plane": 1.2, "along c": 4.8}, "hole_density_of_states_mass_mₑ": 6.1, "effective_density_of_valence_states_at_300_K_per_cm3": 3.8e+20, "valence_top_at": "near k = (0.13, 0, 0.17)", "distance_to_the_next_valence_band_eV": 0.27}, "structure": {"cell": {"a": 4.159, "c": 12.87}, "sites": [["Bi", "1a", 0, 0, 0], ["Bi", "1b", "1/3", "2/3", 0.4663], ["Se", "1a", 0, 0, 0.3485], ["Se", "1b", "1/3", "2/3", 0.8809], ["I", "1c", "2/3", "1/3", 0.6357], ["Cl", "1c", "2/3", "1/3", 0.131]], "relaxed_in": "r²SCAN+rVV10", "starting_structure": "a calculated one from the Open Quantum Materials Database"}, "ground_state": {"method": "r²SCAN+rVV10", "program": "dft", "energy_above_hull_meV_per_atom": 19, "magnetic_order": "none"}, "notes_on_the_results": {"on_the_method": {"known_error": "Spin–orbit coupling takes much of this crystal's gap, so these masses can be far off, which our tests don't cover."}}, "run_times": {"this_property": ["r²SCAN+rVV10 single point with band energies, 2 runs (6 atoms, 72 k-points): 7 s (bands at 50 k-points) and 9 s (bands at 1 k-point) on 4 vCPUs.", "r²SCAN+rVV10 single point with band energies, 4 runs (6 atoms, 72 k-points): from 6 s (bands at 249 k-points) to 17 s (bands at 320 k-points) on 16 vCPUs, summing to 51 s.", "BoltzTraP2, band interpolation and Boltzmann transport (6 atoms, 3 bands, 423 irreducible k-points): 6 s on 4 vCPUs (AMD EPYC).", "Together these used 15 vCPU-minutes."]}}